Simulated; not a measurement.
{"conductor": "RhAl (CsCl type)", "space_group": "Pm-3m (221)", "shape": "a free-standing wire along [100]", "atoms_in_the_bare_cut's_repeat": "Al8Rh8", "nominal_diameter_nm_at_r²SCAN's_lattice": 0.95, "series": ["The wires of RhAl (CsCl type) along [100]"], "about": "The ballistic conductance counts the channels that are open along the current, with the atoms at rest. It's the most that this perfect periodic structure could pass, with ideal contacts, and isn't a resistivity: a real line conducts far less once it's longer than a mean free path, and roughness can scatter its surface's states most.", "method": "Plane-wave PAW DFT in VASP, in r²SCAN, PBEsol, RPBE and PBEsol+SOC, at 450 eV, with the datasets Al and Rh_pv, about 11 Å of vacuum and no dipole correction. The structure is r²SCAN's, and in PBEsol and RPBE it's scaled evenly to that method's own bulk volume, without being relaxed again. PBEsol+SOC adds spin–orbit coupling to PBEsol's converged potential, without further self-consistency. The self-consistent run, which gives the work function, has a Gaussian smearing of 0.06 eV, and k-points that span 60 Å or more. In its fixed potential we took the bands and their slopes at 74 k-points in r²SCAN, on a mesh that is 5 times as fine near the Fermi level. Our own script then continued each level linearly across its cell of that mesh, found the chemical potential at 300 K, and averaged the number of open channels over the electrons' energies. The bulk's values are calculated likewise, along the same direction. The nominal diameter and cross-section are those of a cylinder that holds the conductor's atoms at the bulk's mean volume for an atom. The excess energy is at 0 K, over as much of the bulk crystal as its atoms make. 1 fΩ m² is 10⁻¹⁵ Ω m², and one quantum is 77.5 µS.", "structure_found_by": "Of the round cuts of about this diameter through the crystal, we took the one that breaks the fewest bonds for its girth and keeps near the formula, by a count of bonds and not by DFT. It keeps r²SCAN's bulk lattice along its axis, in the shortest repeat. PBEsol relaxed all its atoms, both as cut and from a shaken start with no symmetry. The shaken one ended no lower, to within 6 meV, so r²SCAN then relaxed the other. Longer repeats and other packings weren't searched, so it needn't be the lowest form, and a real wire might reconstruct or break up. r²SCAN's relaxation has 0.1 eV of smearing, and k-points that span 40 Å or more. With those it also tried a start with parallel moments and one with mixed signs. No moment of 0.1 μB stayed that lowers the cell by 3 meV, so the final runs start with no spin. r²SCAN was also searched again with its final run's settings, from parallel and mixed moments, and the lowest settled state is taken if it's over 3 meV lower, in that method alone and with no further relaxation.", "tests": "Our sums gave free electrons' exact conductance within 1% in one, two and three dimensions, but they can miscount at a node or a small gap, usually upwards, unless the mesh there is very fine. Several metals' bulk conductances are within about 1% of those that a second code, our DFT code, gave by another method, and CoSi's and CuAl2's within 3%. A finer mesh moved most tested bulks' by at most about 1%. In six wires, of Cu, Ru, Mo, NiAl, CoSi and NbAs, a cutoff of 600 eV, 5 Å more vacuum or denser k-points in the self-consistent run moved r²SCAN's conductance by at most 1.3%, its excess energy by 0.2% and its work function by 0.09 eV (2%). Two other settings matter more. ", "lab_check": "The conductance hasn't been checked against measurements. The work functions missed our check, on 24 clean faces of ten elements, in films of 1.5 nm or more, against Derry, Kern and Worth's recommended values (as arXiv:1902.07811 quotes them). On average r²SCAN's were 0.28 eV (5.9%) off, PBEsol's 0.20 eV (4.2%) and RPBE's 0.41 eV (8.7%), mostly too low, where our mark was 5%. Their changes between faces were 38 to 43% off, against a mark of 35%, though about 89% had the right sign.", "results": {"r²SCAN": {"ballistic_conductance_along": {"[100]": {"in_quanta_of_2e2_over_h": 7.12, "per_area_of_the_cross_section_per_fOhm_m2": 0.778, "the_bulk's_per_fOhm_m2": 0.469, "over_the_bulk's": 1.66, "quanta_with_the_chemical_potential_shifted_by_eV": {"-0.2": 8.9, "-0.1": 8.6, "+0.1": 6.31, "+0.2": 5.85}, "conductivity_over_the_bulk's_if_all_states_had_one_lifetime": 1.46}}, "density_of_states_at_the_chemical_potential_per_eV_and_atom_of_the_conductor": 0.325, "the_bulk's_density_of_states": 0.217, "work_function_eV": 4.39, "excess_energy_eV_per_atom": 0.814, "excess_energy_per_nominal_surface_J_m2": 2.35}, "PBEsol": {"lengths_scaled_by": 0.9982, "ballistic_conductance_along": {"[100]": {"in_quanta_of_2e2_over_h": 7.43, "per_area_of_the_cross_section_per_fOhm_m2": 0.814, "the_bulk's_per_fOhm_m2": 0.482, "over_the_bulk's": 1.69, "quanta_with_the_chemical_potential_shifted_by_eV": {"-0.2": 8.86, "-0.1": 8.45, "+0.1": 6.44, "+0.2": 5.32}, "conductivity_over_the_bulk's_if_all_states_had_one_lifetime": 1.42}}, "density_of_states_at_the_chemical_potential_per_eV_and_atom_of_the_conductor": 0.392, "the_bulk's_density_of_states": 0.233, "work_function_eV": 4.42, "excess_energy_eV_per_atom": 0.842, "excess_energy_per_nominal_surface_J_m2": 2.44}, "RPBE": {"lengths_scaled_by": 1.0138, "ballistic_conductance_along": {"[100]": {"in_quanta_of_2e2_over_h": 7.27, "per_area_of_the_cross_section_per_fOhm_m2": 0.773, "the_bulk's_per_fOhm_m2": 0.479, "over_the_bulk's": 1.61, "quanta_with_the_chemical_potential_shifted_by_eV": {"-0.2": 8.8, "-0.1": 8.27, "+0.1": 6.09, "+0.2": 5.1}, "conductivity_over_the_bulk's_if_all_states_had_one_lifetime": 1.32}}, "density_of_states_at_the_chemical_potential_per_eV_and_atom_of_the_conductor": 0.405, "the_bulk's_density_of_states": 0.254, "work_function_eV": 4.23, "excess_energy_eV_per_atom": 0.686, "excess_energy_per_nominal_surface_J_m2": 1.92}, "PBEsol+SOC": {"lengths_scaled_by": 0.9982, "ballistic_conductance_along": {"[100]": {"in_quanta_of_2e2_over_h": 7.35, "per_area_of_the_cross_section_per_fOhm_m2": 0.806, "the_bulk's_per_fOhm_m2": 0.478, "over_the_bulk's": 1.69, "quanta_with_the_chemical_potential_shifted_by_eV": {"-0.2": 8.84, "-0.1": 8.27, "+0.1": 6.41, "+0.2": 5.26}, "conductivity_over_the_bulk's_if_all_states_had_one_lifetime": 1.37}}, "density_of_states_at_the_chemical_potential_per_eV_and_atom_of_the_conductor": 0.386, "the_bulk's_density_of_states": 0.234}}, "agreement_on_the_conductance_per_area": {"[100]": {"range_across_methods_as_percent_of_their_mean": 5, "it_is": "above the bulk's in every method"}}, "inside_the_wire": {"about": "In r²SCAN. The shares of the conductance along [100] weigh each state by its projections on the atoms' spheres, which favour d orbitals.", "a_bond_joins_atoms_of_the_ideal_cut_within_A": 3.09, "percent_of_the_bulk's_bonds_lost": 27, "mean_change_in_a_bond's_length_percent": -1.5, "widest_distance_across_between_nuclei_A": 8.5, "percent_of_atoms_that_lost_a_bond": 75, "percent_of_the_conductance_on_those": 78}, "structure_in_r²SCAN": {"repeat_A": [[2.9774, 0.0, 0.0]], "currents'_directions": {"[100]": [1.0, 0.0, 0.0]}, "atoms_A": [["Rh", 0.0, 4.975, 7.171], ["Al", 1.489, 6.471, 8.617], ["Al", 1.489, 3.479, 8.617], ["Rh", 0.0, 4.975, 10.063], ["Al", 1.489, 6.506, 5.655], ["Al", 1.489, 3.444, 5.656], ["Rh", 0.0, 7.887, 7.12], ["Rh", 0.0, 2.062, 7.12], ["Rh", 0.0, 7.888, 10.114], ["Rh", 0.0, 2.063, 10.113], ["Al", 1.489, 6.506, 11.578], ["Al", 1.489, 3.444, 11.578], ["Rh", 0.0, 4.975, 4.395], ["Al", 1.489, 9.22, 8.617], ["Al", 1.489, 0.73, 8.617], ["Rh", 0.0, 4.975, 12.839]]}, "run_times": ["r²SCAN relaxation of a bulk crystal, in VASP, 2 runs (2 atoms): 19 to 41 s each on 16 vCPUs (AMD EPYC, Intel Xeon).", "r²SCAN bands of a bulk crystal, in VASP (2 atoms): 330 s on 16 vCPUs (AMD EPYC).", "PBEsol relaxation of a bulk crystal, in VASP, 2 runs (2 atoms): 8 to 13 s each on 16 vCPUs (AMD EPYC).", "PBEsol bands of a bulk crystal, in VASP (2 atoms): 99 s on 16 vCPUs (AMD EPYC).", "RPBE relaxation of a bulk crystal, in VASP, 2 runs (2 atoms): 7 to 17 s each on 16 vCPUs (Intel Xeon).", "RPBE bands of a bulk crystal, in VASP (2 atoms): 109 s on 16 vCPUs (AMD EPYC).", "PBEsol bands with spin–orbit coupling of a bulk crystal, in VASP (2 atoms): 433 s on 16 vCPUs (AMD EPYC).", "PBEsol relaxation of a wire, in VASP, 2 runs (16 atoms): 103 to 200 s each on 32 vCPUs (AMD EPYC, Intel Xeon).", "r²SCAN relaxation of a wire, in VASP (16 atoms): 155 s on 32 vCPUs (Intel Xeon).", "r²SCAN single point of a wire, in VASP, 4 runs (16 atoms): 260 to 646 s each on 32 vCPUs (AMD EPYC, Intel Xeon).", "r²SCAN bands of a wire, in VASP (16 atoms): 772 s on 32 vCPUs (Intel Xeon).", "r²SCAN single point of a bulk crystal, in VASP (2 atoms): 47 s on 16 vCPUs (Intel Xeon).", "PBEsol bands of a wire, in VASP (16 atoms): 530 s on 32 vCPUs (AMD EPYC).", "PBEsol single point of a bulk crystal, in VASP (2 atoms): 13 s on 16 vCPUs (Intel Xeon).", "RPBE bands of a wire, in VASP (16 atoms): 388 s on 32 vCPUs (AMD EPYC).", "RPBE single point of a bulk crystal, in VASP (2 atoms): 14 s on 16 vCPUs (Intel Xeon).", "PBEsol bands with spin–orbit coupling of a wire, in VASP (16 atoms): 1,172 s on 32 vCPUs (Intel Xeon)."]}